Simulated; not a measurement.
{"formula": "YMnFeSi2", "space_group": "I-4m2", "property": "band gap", "method": {"name": "HSE06, without phonons or spin–orbit coupling", "program": "dft", "known_error": "In our tests HSE06 closed several narrow gaps, of up to 0.3 eV, and an optical one of 0.75 eV. A zero can also be false where the real crystal has a lower symmetry."}, "notes": ["The remaining notes are on the crystal's structure and ground state.", "r²SCAN can give a metal moments that are too large, or that the real one lacks, and can choose the wrong order."], "caution": "The crystal's structure or ground state is in some doubt; see the notes after the results.", "values": {"band_gap_eV": 0.0}, "structure": {"cell": {"a": 3.914, "c": 10.387}, "sites": [["Y", "2a", 0, 0, 0], ["Mn", "2c", 0, 0.5, 0.25], ["Fe", "2d", 0, 0.5, 0.75], ["Si", "4e", 0, 0, 0.3833]], "relaxed_in": "r²SCAN", "starting_structure": "a calculated one from the Open Quantum Materials Database"}, "ground_state": {"method": "r²SCAN", "program": "dft", "energy_above_hull_meV_per_atom": 0, "band_gap_eV": 0.0, "magnetic_order": "antiferromagnetic"}, "notes_on_the_results": {"notes": ["The valence and conduction bands overlap, by at least 0.07 eV.", "The remaining notes are on the crystal's structure and ground state.", "In its magnetic order, a distortion strains the crystal by up to 0.9% and shifts atoms by up to 0.05 Å, which is averaged out in the structure that is given."]}, "run_times": {"this_property": ["HSE06 single point with band energies (10 atoms, 135 k-points, bands at 14 k-points, spin-polarised): 70 s on 16 vCPUs (AMD EPYC).", "HSE06 single point (10 atoms, 135 k-points, spin-polarised): 47 s on 16 vCPUs (AMD EPYC).", "Together these used 31 vCPU-minutes."]}}